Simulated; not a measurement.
{"material": "amorphous SiO₂/largely crystalline HfO₂ with an oxide layer of 75% Sc and 25% P", "family": "dipole layers between amorphous silica and largely crystalline hafnia", "design": {"dopant": "P", "codopant": "Sc", "share": 75}, "added_cations_1e14_per_cm2": {"P": 1.81, "Sc": 5.44}, "method": "Learned potentials made this structure. NEP89 quenched the two films, and PET-MAD relaxed them, and then, with every mass set to 25 u, melted the middle of the stack at 5000 K, held it at 3200 K for 4.5 ps, cooled it to 1400 K in 9 ps and then to 100 K, and relaxed it. r²SCAN at 500 eV (PAW, Γ point, dipole correction) then relaxed it for up to 12 steps, towards 0.12 eV/Å. Atoms tagged 0 stayed where the potentials put them, and those tagged 2 moved as one body. The undoped stacks' and crystalline oxides' values were calculated beforehand in the DFT code, with the same PAW files. A threshold shift is the vacuum step of a blank, which is the same stack with a layer of HfO₂, less this stack's. In trials with P alone, no chain of bonds joined the silica to the hafnia in 3 of 16 cells. The shift of such a cell is that of two separate faces with the oxide between them, and not of a bonded gate stack.", "check_against_measurements": "This method missed its check: for six elements, differences between mean shifts were 0.32 V off, where 0.25 was allowed and predicting no change gives 0.44. That supports a large change's direction, and not its size. The other quantities are unchecked. No measured shift was compared for P. Measured with Sc alone, in other stacks: −0.05 V for a whole film of its oxide, with fixed charge taken out (Adachi et al., ECS Transactions 11(4), 157, 2007).", "limits": "There is no silicon channel, gate metal or fixed charge, and the layer was put at the interface by hand. The potentials have no explicit long-range electrostatics. PET-MAD's energies favour large dipoles more than r²SCAN's do, so it probably exaggerates differences between layers. The slab's free faces can set its gap. The melt's height is fixed by an assumed volume for each oxide, which the added thickness mostly repeats.", "note": "This is one small glass. Its step scatters from glass to glass by 0.6 to 1.2 V, depending on the layer, so only the mean of many is a prediction. A state's shares are as the DFT code divides it among the atoms, and another division would give other shares.", "zero_of_the_shifts": "The blank only adds HfO₂ to HfO₂, which should shift nothing, yet its vacuum step lies 0.26 ± 0.05 V from that of the stack with no layer, for an unknown cause. So the zero of these shifts is unsure by about that much, and those from the blank were mostly more negative than the measured ones. This layer's mean shift is negative from the blank and positive from the stack with no layer, so the calculation doesn't show which way it moves a threshold.", "threshold_shift_of_all_cells_V": {"mean": -0.219, "standard_error": 0.077, "cells": 128, "mean_from_the_stack_with_no_layer": 0.046}, "r2SCAN": {"vacuum_step_hafnia_less_silica_eV": -0.698, "slab_gap_eV": 3.892, "highest_filled_state_shares": {"O": 0.96, "Si": 0.0, "Hf": 0.04, "Sc": 0.0, "P": 0.0}, "lowest_empty_state_shares": {"O": 0.46, "Si": 0.0, "Hf": 0.45, "Sc": 0.08, "P": 0.0}, "threshold_shift_V": -1.143, "largest_force_left_eV_per_angstrom": 0.077, "dopants": {"P": {"effective_coordination_number": 3.95, "oxygen_bond_angstrom": 1.532, "share_of_its_oxygens_on_Si": 0.25, "share_of_its_oxygens_on_Hf": 0.25}, "Sc": {"effective_coordination_number": 4.32, "oxygen_bond_angstrom": 2.017, "share_of_its_oxygens_on_Si": 0.23, "share_of_its_oxygens_on_Hf": 0.64}}, "Si_O_Si_bridges": 44, "oxygens_on_one_Si": 8, "O_O_bonds": 0}, "structure_from_the_learned_potentials": {"cell_angstrom": [10.5, 10.5, 29.0], "elements": "O Si O Si O O Si Si O Si O Si O O O O Si O O O O Si Si O O O Si O O O O O Si O O O O Si O O O O Si O O Si Si Si O O O Si O O Si O O O O O O Si Si O O O O O Si Si Si Si O Hf O O Hf O O O Hf Hf O O O Hf O Hf O Hf O O Hf O O O O Hf O O O O O Hf Hf O O Hf Hf O O Hf Hf O Hf O O Hf O O O O O O O O Hf O Hf O Hf O O O O O O Hf O O O Hf Hf Hf O O O O Sc O O O O Sc O O P P Sc Sc Sc O O O Sc O", "tags": "0011100001111100010101111001100101010111011010111111001101100000000000111122222221121211112122221211111121212222222221211112222111221212111121111111111111111111111111", "positions_angstrom": [[10.264, 2.8, 5.372], [2.263, 7.018, 6.917], [5.835, 4.03, 13.644], [7.298, 0.337, 12.005], [3.659, 4.762, 9.346], [3.798, 2.827, 8.162], [10.419, 5.594, 7.412], [8.931, 3.667, 5.881], [3.517, 6.931, 5.914], [6.944, 5.187, 13.93], [5.652, 2.086, 9.549], [4.282, 3.143, 9.704], [7.896, 4.298, 10.983], [2.532, 7.859, 12.991], [2.628, 7.058, 8.497], [5.298, 7.05, 7.738], [6.586, 6.3, 8.33], [0.576, 9.39, 13.059], [7.691, 7.498, 8.395], [8.745, 6.727, 10.615], [1.378, 5.684, 6.734], [10.259, 0.225, 12.571], [1.933, 9.091, 12.211], [9.112, 2.405, 9.835], [0.234, 0.45, 10.994], [4.754, 1.205, 6.22], [3.985, 2.627, 6.557], [6.971, 10.357, 10.502], [4.458, 0.024, 10.543], [5.816, 10.239, 8.191], [1.142, 0.468, 6.003], [6.64, 6.068, 15.266], [9.658, 3.0, 8.443], [2.69, 0.033, 12.32], [2.437, 2.69, 6.009], [3.375, 4.335, 12.947], [10.167, 6.987, 8.189], [7.477, 5.811, 11.046], [5.055, 3.886, 11.081], [6.203, 10.293, 13.102], [7.506, 3.908, 5.095], [1.537, 8.763, 10.67], [5.734, 0.48, 9.63], [3.308, 9.922, 7.313], [9.622, 2.994, 12.446], [5.055, 7.336, 6.15], [0.47, 9.731, 9.896], [9.062, 7.562, 9.243], [6.332, 5.966, 9.885], [7.344, 1.949, 11.919], [9.529, 9.018, 9.701], [4.779, 3.427, 12.57], [1.452, 8.335, 6.409], [1.031, 9.946, 8.409], [3.532, 6.289, 9.56], [3.125, 2.257, 10.564], [5.306, 8.948, 5.927], [3.932, 6.965, 10.896], [6.922, 6.112, 12.555], [5.923, 6.235, 5.285], [10.247, 4.506, 8.595], [1.723, 9.815, 6.988], [6.281, 4.722, 5.856], [6.855, 5.044, 7.346], [4.933, 3.802, 5.928], [8.547, 2.899, 7.264], [9.44, 5.187, 6.191], [0.447, 2.175, 7.858], [0.943, 2.064, 6.288], [4.836, 10.209, 6.885], [3.645, 1.043, 11.512], [8.54, 2.883, 11.29], [0.992, 4.906, 20.09], [2.82, 5.341, 19.267], [0.712, 6.435, 23.842], [0.706, 8.877, 23.903], [9.461, 2.489, 23.48], [2.457, 6.484, 21.883], [4.207, 6.434, 23.84], [2.458, 1.237, 21.899], [2.457, 7.73, 23.472], [3.388, 9.937, 16.663], [9.394, 5.684, 18.3], [9.458, 9.209, 22.09], [7.351, 8.158, 19.914], [5.96, 2.489, 23.481], [4.616, 9.617, 20.145], [6.072, 4.358, 19.044], [10.102, 10.396, 17.234], [0.175, 4.092, 18.364], [5.955, 6.488, 21.882], [0.254, 7.731, 19.672], [0.71, 5.071, 22.365], [2.458, 3.955, 22.084], [7.709, 8.877, 23.905], [0.709, 3.633, 23.899], [7.326, 0.332, 17.731], [9.458, 7.733, 23.473], [9.858, 3.876, 16.466], [3.287, 7.29, 19.292], [1.98, 0.945, 16.457], [5.061, 9.074, 17.587], [10.176, 6.501, 15.557], [8.066, 2.255, 17.442], [4.208, 10.323, 22.381], [0.778, 10.376, 20.265], [9.461, 6.485, 21.886], [9.764, 2.99, 14.467], [7.71, 10.325, 22.383], [5.96, 3.959, 22.086], [7.71, 1.191, 23.858], [2.459, 2.486, 23.481], [0.708, 10.323, 22.382], [9.462, 3.955, 22.082], [7.712, 5.071, 22.362], [0.712, 1.19, 23.858], [4.206, 8.875, 23.901], [8.621, 5.662, 16.346], [4.21, 1.189, 23.856], [7.272, 4.154, 17.383], [4.561, 5.294, 20.331], [5.784, 6.426, 18.383], [1.739, 5.34, 17.516], [5.96, 9.213, 22.094], [7.712, 3.634, 23.896], [5.959, 1.241, 21.899], [5.958, 7.731, 23.472], [1.704, 2.68, 18.461], [0.81, 0.799, 18.466], [7.981, 7.545, 17.128], [4.208, 5.071, 22.364], [2.457, 9.21, 22.09], [7.604, 5.249, 20.227], [9.459, 1.236, 21.9], [0.149, 1.169, 13.855], [7.707, 6.436, 23.836], [9.432, 9.263, 14.999], [1.923, 8.65, 19.967], [9.66, 2.295, 18.658], [6.406, 2.326, 19.03], [4.208, 3.632, 23.897], [8.914, 6.904, 19.826], [5.647, 0.368, 18.804], [5.433, 7.55, 20.02], [1.174, 3.973, 14.269], [8.38, 4.581, 14.365], [4.141, 4.077, 18.222], [2.275, 9.761, 18.389], [1.471, 6.727, 16.002], [3.41, 3.403, 15.268], [6.631, 9.111, 15.322], [4.415, 10.119, 14.857], [2.857, 5.824, 14.725], [8.4, 9.465, 16.513], [2.015, 8.66, 15.889], [8.479, 1.869, 15.537], [5.608, 9.404, 14.227], [2.635, 4.327, 14.366], [3.971, 6.698, 12.868], [0.556, 10.105, 15.308], [6.072, 7.489, 16.701], [4.467, 1.854, 12.701], [4.347, 1.125, 17.583], [8.711, 10.314, 12.5], [3.187, 2.678, 17.123], [5.186, 8.06, 13.639]]}, "structure_after_r2SCAN": {"cell_angstrom": [10.5, 10.5, 29.0], "elements": "O Si O Si O O Si Si O Si O Si O O O O Si O O O O Si Si O O O Si O O O O O Si O O O O Si O O O O Si O O Si Si Si O O O Si O O Si O O O O O O Si Si O O O O O Si Si Si Si O Hf O O Hf O O O Hf Hf O O O Hf O Hf O Hf O O Hf O O O O Hf O O O O O Hf Hf O O Hf Hf O O Hf Hf O Hf O O Hf O O O O O O O O Hf O Hf O Hf O O O O O O Hf O O O Hf Hf Hf O O O O Sc O O O O Sc O O P P Sc Sc Sc O O O Sc O", "tags": "0011100001111100010101111001100101010111011010111111001101100000000000111122222221121211112122221211111121212222222221211112222111221212111121111111111111111111111111", "positions_angstrom": [[10.264, 2.8, 5.372], [2.263, 7.018, 6.917], [5.949, 3.968, 13.608], [7.387, 0.318, 11.952], [3.591, 4.733, 9.411], [3.798, 2.827, 8.162], [10.419, 5.594, 7.412], [8.931, 3.667, 5.881], [3.517, 6.931, 5.914], [7.056, 5.126, 13.88], [5.677, 2.078, 9.502], [4.296, 3.112, 9.707], [8.015, 4.297, 11.042], [2.597, 7.803, 12.947], [2.628, 7.058, 8.497], [5.298, 7.05, 7.738], [6.586, 6.3, 8.33], [0.639, 9.358, 12.985], [7.691, 7.498, 8.395], [8.762, 6.732, 10.603], [1.378, 5.684, 6.734], [10.362, 0.235, 12.547], [1.999, 9.037, 12.171], [9.1, 2.373, 9.808], [0.318, 0.45, 10.965], [4.754, 1.205, 6.22], [3.985, 2.627, 6.557], [7.09, 10.382, 10.428], [4.568, -0.005, 10.563], [5.816, 10.239, 8.191], [1.142, 0.468, 6.003], [6.787, 6.002, 15.218], [9.658, 3.0, 8.443], [2.78, -0.037, 12.308], [2.437, 2.69, 6.009], [3.483, 4.306, 12.893], [10.167, 6.987, 8.189], [7.519, 5.786, 11.031], [5.125, 3.845, 11.043], [6.279, 10.171, 12.968], [7.506, 3.908, 5.095], [1.589, 8.727, 10.629], [5.803, 0.483, 9.618], [3.308, 9.922, 7.313], [9.711, 2.832, 12.396], [5.055, 7.336, 6.15], [0.506, 9.71, 9.897], [9.066, 7.571, 9.238], [6.377, 5.896, 9.869], [7.356, 1.936, 11.899], [9.556, 9.012, 9.717], [4.88, 3.385, 12.536], [1.452, 8.335, 6.409], [1.031, 9.946, 8.409], [3.506, 6.269, 9.572], [3.174, 2.196, 10.571], [5.306, 8.948, 5.927], [4.007, 6.962, 10.866], [6.946, 6.088, 12.532], [5.923, 6.235, 5.285], [10.247, 4.506, 8.595], [1.723, 9.815, 6.988], [6.281, 4.722, 5.856], [6.855, 5.044, 7.346], [4.933, 3.802, 5.928], [8.547, 2.899, 7.264], [9.44, 5.187, 6.191], [0.447, 2.175, 7.858], [0.943, 2.064, 6.288], [4.836, 10.209, 6.885], [3.724, 0.996, 11.519], [8.583, 2.838, 11.281], [1.161, 4.911, 19.982], [3.0, 5.308, 19.156], [0.912, 6.484, 23.71], [0.907, 8.925, 23.772], [9.662, 2.537, 23.349], [2.658, 6.533, 21.751], [4.408, 6.482, 23.708], [2.659, 1.285, 21.767], [2.658, 7.779, 23.34], [3.577, 9.913, 16.614], [9.601, 5.673, 18.185], [9.658, 9.258, 21.958], [7.513, 8.156, 19.753], [6.161, 2.537, 23.349], [4.736, 9.596, 20.048], [6.258, 4.341, 18.95], [10.278, 10.371, 17.154], [0.349, 4.055, 18.285], [6.156, 6.537, 21.751], [0.458, 7.736, 19.536], [0.911, 5.12, 22.233], [2.659, 4.003, 21.952], [7.91, 8.926, 23.773], [0.909, 3.682, 23.768], [7.516, 0.297, 17.698], [9.659, 7.781, 23.342], [10.007, 3.808, 16.394], [3.433, 7.256, 19.098], [2.167, 0.918, 16.389], [5.247, 9.025, 17.519], [10.351, 6.417, 15.453], [8.237, 2.218, 17.386], [4.409, 10.372, 22.249], [0.962, 10.362, 20.155], [9.662, 6.533, 21.754], [9.888, 2.933, 14.429], [7.91, 10.373, 22.252], [6.161, 4.008, 21.954], [7.91, 1.24, 23.726], [2.66, 2.535, 23.35], [0.909, 10.372, 22.25], [9.663, 4.003, 21.95], [7.912, 5.12, 22.231], [0.912, 1.238, 23.726], [4.407, 8.924, 23.77], [8.787, 5.628, 16.264], [4.41, 1.238, 23.725], [7.469, 4.125, 17.314], [4.76, 5.366, 20.202], [5.956, 6.382, 18.225], [1.916, 5.258, 17.41], [6.16, 9.262, 21.962], [7.913, 3.682, 23.764], [6.16, 1.289, 21.767], [6.158, 7.78, 23.34], [1.888, 2.656, 18.393], [0.992, 0.782, 18.379], [8.158, 7.513, 17.02], [4.409, 5.119, 22.233], [2.658, 9.258, 21.959], [7.792, 5.284, 20.097], [9.66, 1.284, 21.768], [0.311, 1.131, 13.845], [7.907, 6.485, 23.704], [9.625, 9.191, 14.959], [2.14, 8.64, 19.876], [9.837, 2.261, 18.586], [6.58, 2.309, 18.95], [4.408, 3.68, 23.766], [9.109, 6.925, 19.682], [5.84, 0.349, 18.754], [5.605, 7.52, 19.854], [1.302, 3.922, 14.203], [8.508, 4.525, 14.268], [4.329, 4.023, 18.169], [2.462, 9.756, 18.308], [1.62, 6.702, 15.958], [3.549, 3.367, 15.198], [6.817, 9.118, 15.22], [4.588, 10.15, 14.805], [2.983, 5.782, 14.673], [8.569, 9.454, 16.44], [2.209, 8.624, 15.834], [8.602, 1.803, 15.475], [5.736, 9.371, 14.179], [2.755, 4.286, 14.313], [4.058, 6.663, 12.844], [0.738, 10.059, 15.265], [6.242, 7.469, 16.58], [4.548, 1.818, 12.694], [4.541, 1.09, 17.526], [8.803, 10.362, 12.498], [3.368, 2.633, 17.058], [5.249, 7.999, 13.711]]}, "run_times": ["melt and quench of 2 cells with the learned potential PET-MAD, 64 runs (166 atoms): 2,189 to 5,757 s each on 4 vCPUs (AMD EPYC, Intel Xeon).", "r²SCAN relaxation, 128 runs (166 atoms): 149 to 872 s each on 16 vCPUs (AMD EPYC, Intel Xeon).", "HSE06 single point, 4 runs (166 atoms): 520 to 951 s each on 16 vCPUs (AMD EPYC, Intel Xeon)."]}